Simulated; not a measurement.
{"property": "how strain changes a hop's barrier", "host": "zinc-blende CdTe", "formula": "CdTe", "defect": "an interstitial Ge", "symbol": "Ge_i", "method": "Plane-wave PAW DFT, in a supercell of 256 sites with one k-point away from Γ, Gaussian smearing of 0.01 eV and no symmetry, at 0 K and without vibrations, dispersion or spin–orbit coupling. The starts are the lowest form and the highest saddle of the lowest path for long-range travel that a search with elastic bands had found in r²SCAN, without strain and with an older build. r²SCAN relaxed the atoms to 0.005 eV/Å without strain, and to 0.01 at each strain of the series. The saddle, to twice those forces, came from a minimum-mode search that tested its curvature and order once but not its ends, and was mostly followed by relaxations across that mode and our own Newton steps along it. HSE06 and PBEsol each moved the atoms again, without strain. Each method has its own lattice and elastic constants, and its cutoff's middle is 450 eV in r²SCAN, 390 eV in HSE06 and 390 eV in PBEsol. Each relaxed cell was searched for lower electronic states. A strained one starts from the unstrained structure and magnetic order, so another form may come lower under strain. Dipoles come from the stress less the perfect supercell's, averaged over the defect's own symmetry. Charged formation energies have Kumagai and Oba's correction, with r²SCAN's static permittivity and its slope in the strain. Their dipoles take the band edge's own slope, in place of the program's estimated offset. A barrier is a plain difference of energies.", "known_error": "This kind missed its check against measurements. The main methods missed five measured migration volumes, all small, by 93% of their mean size on average. Only one was in a host with a gap, germanium, where r²SCAN has the right sign but over twice the size. No saddle's anisotropy was checked. A migration volume can depend on the supercell's size, mostly in oxides and Ge. In r²SCAN a larger supercell changed 13 of 77 migration volumes by over 10% and 0.5 Å³, with a median of 19% among those. Ten of them were among the 32 in oxides, and two among the five in Ge.", "definitions": "Strain and stress are positive in tension. The conventional cell's a lies along x and its b in the plane of x and y, and tensors are listed as xx, yy, zz, yz, xz and xy. The elastic dipole is minus the formation energy's slope in the strain, with the atoms' chemical potentials fixed. The relaxation volume is that energy's slope in the pressure, where 1 Å³ is 6.24 meV/GPa. It's the crystal's change of volume at a fixed number of sites. An atom's listed neighbours are only its nearest, and may leave out bonds that are over about a tenth longer. A charged defect's values depend on where its electrons go, and have the Fermi level tied to the valence band's top unless they name the conduction band. Where a strain splits either edge, dipoles and slopes take its mean. The barrier is the saddle's energy over the lowest form's, which needn't lie beside it, and leaves out the defect's formation. The migration dipole is the saddle's less the mean over the lowest form's orientations, and a positive migration volume means that pressure raises the barrier. Under biaxial strain the crystal is a film on the named plane with a free face, and under uniaxial stress a bar along the named direction with free sides, both by linear elasticity. Slopes are for the printed orientation under each equivalent plane or direction. The series takes at each sign the one that lowers the energy most, as if the defect could turn, and does so for the form and the saddle separately, so it gives the easiest copy of this hop, which needn't be enough for long-range travel. The barrier's slopes hold only while a strain splits the lowest form's orientations by less than kT.", "notes": ["Another form lay within 0.15 eV of the lowest, and could fall below it under strain.", "This charge needn't be the stable one at a given Fermi level."], "host_crystal": {"space_group": "F-43m", "a_b_c_Å": {"r²SCAN": [6.557, 6.557, 6.557], "HSE06": [6.564, 6.564, 6.564], "PBEsol": [6.489, 6.489, 6.489]}, "volume_per_atom_Å3": {"r²SCAN": 35.25, "HSE06": 35.35, "PBEsol": 34.16}, "bulk_modulus_GPa": {"r²SCAN": 40, "HSE06": 40, "PBEsol": 41}, "elastic_constants_in_r²SCAN_GPa": {"C11": 52, "C12": 35, "C44": 20}, "band_gap_eV": {"r²SCAN": 1.17, "HSE06": 1.5, "PBEsol": 0.65}, "gap_under_pressure_meV_per_GPa": {"r²SCAN": 79.7, "HSE06": 86.0, "PBEsol": 70.5}}, "lowest_form": {"charge": 2, "net_spin_μB": 0, "structure_in_r²SCAN": {"point_group_within_0.04_Å": "-43m", "in_words": "One Ge lies between the sites, with 4 Te at 2.86 Å.", "nearest_atoms_Å": ["Ge 0.00 0.00 0.00", "Te 1.65 1.65 1.65", "Te -1.65 1.65 -1.65", "Te -1.65 -1.65 1.65", "Te 1.65 -1.65 -1.65"]}, "Bader_charges_and_volumes_in_r²SCAN": "Ge +0.44 e and 22.1 Å³; the perfect host's Cd +0.62 e and 24.9 Å³; the perfect host's Te -0.62 e and 45.6 Å³", "elastic_dipole_eV": {"r²SCAN": [8.8, 8.8, 8.8, 0.0, 0.0, 0.0], "HSE06": [8.9, 8.9, 8.9, 0.0, 0.0, 0.0], "PBEsol": [8.5, 8.5, 8.5, 0.0, 0.0, 0.0]}, "relaxation_volume_Å3": {"r²SCAN": 35.0, "HSE06": 36.1, "PBEsol": 33.1}, "relaxation_volume_with_the_Fermi_level_at_the_conduction_band_Å3": {"r²SCAN": 60.5, "HSE06": 63.6, "PBEsol": 55.7}}, "saddle": {"charge": 2, "net_spin_μB": 0, "structure_in_r²SCAN": {"point_group_within_0.04_Å": "3m", "in_words": "One Ge lies between the sites, with 3 Te at 2.80 Å and 3 Cd at 3.09 Å. The host's other largest moves are Cd by 0.32 Å, Cd by 0.32 Å and Cd by 0.32 Å.", "nearest_atoms_Å": ["Ge 0.00 0.00 0.00", "Te 1.02 -2.41 -1.02", "Te -2.41 1.02 -1.02", "Te 1.02 1.02 2.41", "Cd 2.89 -0.77 0.77", "Cd -0.77 2.89 0.77", "Cd -0.77 -0.77 -2.89"]}, "Bader_charges_and_volumes_in_r²SCAN": "Ge +0.43 e and 23.6 Å³", "elastic_dipole_eV": {"r²SCAN": [9.5, 9.5, 9.5, 1.2, 1.2, -1.2], "HSE06": [9.6, 9.6, 9.6, 1.2, 1.2, -1.2], "PBEsol": [9.1, 9.1, 9.1, 1.3, 1.3, -1.3]}, "relaxation_volume_Å3": {"r²SCAN": 37.6, "HSE06": 38.9, "PBEsol": 35.3}, "relaxation_volume_with_the_Fermi_level_at_the_conduction_band_Å3": {"r²SCAN": 63.1, "HSE06": 66.5, "PBEsol": 57.9}}, "hop": {"largest_moves_between_its_ends": "Ge by (1.4, 1.4, -1.4) Å", "barrier_eV": {"r²SCAN": 0.92, "HSE06": 0.98, "PBEsol": 0.91}, "migration_dipole_eV": {"r²SCAN": [0.6, 0.6, 0.6, 1.2, 1.2, -1.2], "HSE06": [0.7, 0.7, 0.7, 1.2, 1.2, -1.2], "PBEsol": [0.6, 0.6, 0.6, 1.3, 1.3, -1.3]}, "migration_volume_Å3": {"r²SCAN": 2.6, "HSE06": 2.8, "PBEsol": 2.2}, "slopes_of_the_barrier": {"meV_per_%_of_biaxial_strain": {"(0 0 1), (0 1 0), (1 0 0)": {"r²SCAN": -4, "HSE06": -5, "PBEsol": -4}}, "meV_per_%_of_strain_under_uniaxial_stress": {"[1 1 0], [1 0 -1], [0 1 -1]": {"r²SCAN": 10, "HSE06": 10, "PBEsol": 11}, "[1 -1 0], [0 1 1], [1 0 1]": {"r²SCAN": -14, "HSE06": -15, "PBEsol": -15}}}, "classical_rates_with_an_assumed_prefactor_of_1e13_per_s": {"at_400_°C": {"log10_of_hops_per_s": {"r²SCAN": 6.1, "HSE06": 5.7, "PBEsol": 6.2}, "factor_at_1_GPa_of_pressure": {"r²SCAN": 0.76, "HSE06": 0.74, "PBEsol": 0.79}, "range_of_the_methods_in_decades": 0.6}}}, "agreement_of_the_methods": "Each of the defect's volumes and slopes has 3 methods. Of the 7 that aren't close to zero, they agree on every sign, and their range is a median 10% of the largest size.", "series_in_r²SCAN": {"hydrostatic_pressure": {"volume_change_%": [-1.5, 0.0, 1.5], "pressure_GPa": [0.63, 0.0, -0.58], "lowest_form": {"mean_distance_from_Ge_to_its_4_nearest_Te_Å": [2.854, 2.86, 2.866]}, "saddle": {"mean_distance_from_Ge_to_its_3_nearest_Te_Å": [2.801, 2.804, 2.807]}, "barrier_eV": [0.926, 0.917, 0.907]}, "biaxial_strain_on_(0 0 1)_unless_another_is_named": {"strain_%": [-2.0, -1.0, 0.0, 1.0, 2.0], "stress_GPa": [-0.84, -0.41, 0.0, 0.38, 0.74], "volume_change_per_unit_strain": 0.65, "lowest_form": {"mean_distance_from_Ge_to_its_4_nearest_Te_Å": [2.855, 2.857, 2.86, 2.863, 2.865]}, "saddle": {"mean_distance_from_Ge_to_its_3_nearest_Te_Å": [2.803, 2.803, 2.804, 2.806, 2.809]}, "barrier_eV": [0.915, 0.919, 0.917, 0.91, 0.899]}, "uniaxial_stress_along_[1 1 0]_unless_another_is_named": {"strain_%": [-1.0, 0.0, 1.0], "stress_GPa": [-0.4, 0.0, 0.39], "volume_change_per_unit_strain": 0.33, "lowest_form": {"mean_distance_from_Ge_to_its_4_nearest_Te_Å": [2.859, 2.86, 2.861]}, "saddle": {"direction": ["[1 1 0]", null, "[1 -1 0]"], "mean_distance_from_Ge_to_its_3_nearest_Te_Å": [2.805, 2.804, 2.807]}, "barrier_eV": [0.906, 0.917, 0.902]}}, "run_times": ["r²SCAN relaxation and search for lower states of the perfect supercell, in the DFT code (256 atoms): 874 s on 32 vCPUs (Intel Xeon).", "r²SCAN relaxation and search for lower states, in the DFT code (257 atoms): 908 s on 32 vCPUs (AMD EPYC 9755).", "r²SCAN relaxations and searches for lower states under strain of the perfect supercell, in the DFT code, 4 runs (256 atoms): 649 to 2,309 s each on 32 vCPUs (AMD EPYC, AMD EPYC 9755).", "r²SCAN relaxations and searches for lower states under strain, in the DFT code (257 atoms): 5,884 s on 32 vCPUs (AMD EPYC 9755).", "r²SCAN saddle search and search for lower states, in the DFT code (257 atoms): 3,700 s on 32 vCPUs (Intel Xeon 6975P-C).", "r²SCAN saddle searches and searches for lower states under strain, in the DFT code (257 atoms): 9,367 s on 32 vCPUs (Intel Xeon 6975P-C).", "HSE06 relaxation and search for lower states of the perfect supercell, in the DFT code (256 atoms): 171 s on one H100.", "HSE06 relaxation and search for lower states, in the DFT code (257 atoms): 168 s on one H100.", "HSE06 saddle search and search for lower states, in the DFT code (257 atoms): 231 s on one H100.", "PBEsol relaxation and search for lower states of the perfect supercell, in the DFT code (256 atoms): 576 s on 32 vCPUs (AMD EPYC 9755).", "PBEsol relaxation and search for lower states, in the DFT code (257 atoms): 490 s on 32 vCPUs (Intel Xeon 6975P-C).", "PBEsol saddle search and search for lower states, in the DFT code (257 atoms): 1,000 s on 32 vCPUs (AMD EPYC 9755)."]}